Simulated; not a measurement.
{"formula": "Ca2SiO4", "space_group": "P2_1/c", "property": "effective masses", "method": {"name": "r²SCAN without spin–orbit coupling or phonons, as the bare bands' conductivity masses, averaged over each edge's carriers at 300 K", "program": "The DFT code and BoltzTraP2 26.3.1"}, "notes": ["A carrier's mass is the harmonic mean over directions.", "The distance to the next band is the least at one k-point, among the states within 0.1 eV of the edge.", "Values are capped at 50 mₑ. A heavier mass is only rough, and the interpolation's noise can make it far too light.", "The remaining notes are on the crystal's structure and ground state.", "A real form can lie above another if it is made at high pressure or temperature. DFT can also misrank two forms, as r²SCAN puts rutile above anatase, and hcp Co above bcc.", "The gap in r²SCAN is typically 20 to 30% too narrow, by our tests."], "caution": "Some of these results are doubtful; see the notes after them.", "structure": {"cell": {"a": 5.505, "b": 6.738, "c": 10.385, "beta": 117.02}, "sites": [["Ca", "4e", 0.0171, 0.0024, 0.2986], ["Ca", "4e", 0.2951, 0.6562, 0.5687], ["Si", "4e", 0.3495, 0.2184, 0.5818], ["O", "4e", 0.1499, 0.1679, 0.1375], ["O", "4e", 0.2752, 0.1705, 0.9271], ["O", "4e", 0.2755, 0.5138, 0.0584], ["O", "4e", 0.3286, 0.7501, 0.3066]], "relaxed_in": "r²SCAN", "starting_structure": "a measured one from the Crystallography Open Database"}, "values": {"electron_mass_mₑ": 0.54, "electron_masses_by_direction_mₑ": {"at 15° from the normal to the ab plane": 0.5, "at 15° from a": 0.55, "along b": 0.56}, "electron_density_of_states_mass_mₑ": 0.52, "effective_density_of_conduction_states_at_300_K_per_cm3": 9.5e+18, "conduction_bottom_at": "Γ", "distance_to_the_next_conduction_band_eV": 0.6, "hole_mass_mₑ": 11, "hole_masses_by_direction_mₑ": {"at 4° from a": 5.5, "along b": 13, "at 4° from the normal to the ab plane": "over 50"}, "hole_density_of_states_mass_mₑ": 11, "effective_density_of_valence_states_at_300_K_per_cm3": 9.2e+20, "valence_top_at": "Γ", "distance_to_the_next_valence_band_eV": 0.0}, "ground_state": {"method": "r²SCAN", "program": "dft", "energy_above_hull_meV_per_atom": 14, "magnetic_order": "none"}, "notes_on_the_results": {"notes": ["Holes, whose edge lies at Γ: 5.53 mₑ at 4° from a, 13.4 along b and 55 at 4° from the normal to the ab plane, with a harmonic mean of 11.0. Their density-of-states mass, with all bands and valleys, is 11.0 mₑ. At the edge's own wavevector, the next band lies 0.04 eV lower. Among the states within 0.1 eV of the edge, that vertical distance falls to zero.", "The remaining notes are on the crystal's structure and ground state.", "The crystal lies 14 meV per atom above another structure of this formula, a measured one (COD 9014595) in space group Pnma."], "on_the_method": {"known_error": "We have no test on bands as narrow as its holes', whose masses depend strongly on the functional, and whose real carriers often hop as small polarons, while in our tests the electrons' masses of 12 semiconductors were 8% off HSE06's."}}, "run_times": {"this_property": ["r²SCAN single point with band energies, 5 runs (28 atoms, 30 k-points): from 11 s (bands at 54 k-points) to 56 s (bands at 320 k-points) on 16 vCPUs (AMD EPYC), summing to 3.2 min.", "BoltzTraP2, band interpolation and Boltzmann transport (28 atoms, 6 bands, 443 irreducible k-points): 5 s on 4 vCPUs (AMD EPYC).", "Together these used 52 vCPU-minutes."]}}